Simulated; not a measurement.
{"formula": "BaCaO2", "space_group": "Pnma", "property": "point defect", "of": {"defect": "Ce on Ca's site"}, "method": {"name": "r²SCAN supercell at one k-point, searched from several starting structures in PBEsol, relaxed in VASP, given its energies by single points in our DFT code, corrected for its size, and set against HSE06's band edges", "program": "VASP 6.6.1 for the supercells' structures, with our DFT code for their energies, our DFT code for the band edges and the permittivity, and pydefect 0.10.1 for the correction", "known_error": "Levels of a 4f shell weren't checked against measurement, but in r²SCAN Eu's lay 1.1 and 2.9 eV nearer the valence band, in two crystals, than an empirical model of spectra puts them; formation energies were 0.5 eV off for Schottky and Frenkel pairs, nearly all in halides, and a like calculation of neutral oxygen vacancies was 0.8 eV off. All those tests but the oxygen vacancies' had VASP's energies for the supercells, and not our DFT code's. The cells weren't relaxed again in our DFT code, which would usually change the energies only slightly. A capture's relaxation and emission peak are more sensitive to that."}, "notes": ["Charges from +2 to 0 were calculated, in a supercell of 64 atoms whose images lie 9.7 Å apart. There, at one mean-value k-point, away from Γ, VASP relaxed eleven defect structures with PBEsol, and then, with r²SCAN, the best at each charge that the defect held. A relaxation stops, often at its first step in the second functional, once it is predicted to gain under 4 meV more in the first or 8 meV in the second, and that gain is counted. One that runs out of steps may have up to 50 meV left. The size correction (after Kumagai and Oba) uses a static permittivity of 15.0 to 18.8 by axis.", "Where Ce has a partly filled d or f shell, its levels are less sure, since r²SCAN misplaces such a shell. Spin–orbit coupling is left out, though it is strong in the f shell of Ce. No run was made at a negative charge, since the search stops where PBEsol shows no level of the defect's own for more electrons, so such a state isn't ruled out.", "Each charge's spin was chosen at a k-point that splits degenerate levels, and in PBEsol unless another came close there, so a higher one may be the true one. Only the nearest neighbours are listed, so longer bonds may be left out. HSE06 often makes so wide a gap too narrow, by a few tenths of an eV or, in the widest, by over 2 eV, so levels may lie further from one edge or both than is given, and one just inside the true gap may be missed. The edges' error also passes into the formation energies of charged states, and of those with a shallow or localised carrier.", "The remaining notes are on the crystal's structure and ground state.", "The gap in r²SCAN is typically 20 to 30% too narrow, by our tests."], "caution": "Some of these results are doubtful; see the notes after them.", "structure": {"cell": {"a": 6.256, "b": 3.713, "c": 12.127}, "sites": [["Ba", "4c", 0.0896, 0.25, 0.1421], ["Ca", "4c", 0.413, 0.25, 0.8926], ["O", "4c", 0.1561, 0.25, 0.752], ["O", "4c", 0.2158, 0.25, 0.4817]], "relaxed_in": "r²SCAN", "starting_structure": "a calculated one from the Materials Project"}, "values": {"host_band_gap_eV": 4.27, "stable_charges": [2, 1, 0], "further_charges_may_be_stable": true, "transition_levels": [{"charges": "+2/+1", "above_valence_band_eV": 2.49, "below_conduction_band_eV": 1.78}, {"charges": "+1/0", "above_valence_band_eV": 3.91, "below_conduction_band_eV": 0.36}], "formation_energy_with_fermi_level_at_valence_band_top_eV": {"+2": -5.84, "+1": -3.35, "0": 0.56}, "formation_energy_with_fermi_level_in_mid_gap_eV": -1.57, "growth_for_these_energies": {"favours_the_defect": "most", "chemical_potentials_from_elements_at_0_K_eV": {"Ce": -1.07, "Ca": -0.98}, "in_equilibrium_with": ["the phases into which the crystal would decompose, in its place", "solid BaO from the Materials Project", "solid CaO from the Materials Project", "solid Ba₂O from our own calculations", "solid BaCe₂O₄ from the Materials Project"]}, "unpaired_electrons": {"+2": 0, "+1": 1, "0": 2}, "capture_of_a_carrier": {"charge_before": 1, "captures": "hole", "zero_phonon_line_eV": 2.49, "relaxation_energy_eV": null, "mean_phonon_energy_meV": null, "huang_rhys_factor": null, "classical_barrier_to_nonradiative_capture_eV": null, "emission_peak_if_radiative_eV": null, "emission_width_at_300_K_eV": null}}, "ground_state": {"method": "r²SCAN", "program": "our DFT code", "energy_above_hull_meV_per_atom": 59, "magnetic_order": "none"}, "notes_on_the_results": {"notes": ["Those differ slightly, which adds to the error of any difference between the runs, and can by itself fail a check.", "Aligned by the mean electrostatic potential, HSE06's valence-band top lies 0.72 eV below r²SCAN's, and its conduction-band bottom 0.33 eV above r²SCAN's, whose gap is 3.22 eV with the supercell's settings. Unless it is said below, a deep level stays put while those edges move, so its depth changes by that edge's shift.", "The formation energies and levels are from single points in our DFT code with r²SCAN, at the same k-point, on the structures that VASP relaxed: the perfect cell's and the defect's at charges of +2, +1 and 0. The elements' energies are our DFT code's too, as the chemical potentials are. The structures, the spins, the orbitals that decide which states count and the relaxation that follows a capture are VASP's. So are r²SCAN's own gap and band edges above, and the energy by which the perfect crystal traps a carrier, which therefore compares only roughly with the energies here.", "At a charge of +2, it has 5 O at 2.18 to 2.27 Å, where Ca had 5 O at 2.29 to 2.43 Å. At a charge of +1, with one unpaired electron and 88% of the atoms' spin on one Ce, it has 5 O at 2.28 to 2.39 Å, where Ca had 5 O at 2.29 to 2.43 Å. At a charge of 0, with two unpaired electrons and 76% of the atoms' spin on one Ce, it has 5 O at 2.33 to 2.45 Å, where Ca had 5 O at 2.29 to 2.43 Å.", "These energies put the crystal 59 meV per atom above its competing phases of other formulas, so it is taken as level with them, which narrows the chemical potentials' range or fixes them.", "At a charge of +1 the defect can capture a hole from the valence-band top, which frees 2.49 eV. The energy that the atoms then give to phonons is too sensitive to the small forces that were left on the initial structure, so it isn't given, and nor is what follows from it. Any error in HSE06's gap passes into these energies. Transitions within Ce's own d or f shells weren't calculated. The hole is taken from its band's edge, though by this method it first traps itself in this crystal, by 0.44 eV, which would lower the zero-phonon line by as much.", "O₂ is taken as no richer than at 1000 K and 1 bar, and all else is at 0 K. With the Fermi level less than 3.35 eV above the valence-band top its energy is below zero, so it would form until it had pushed the Fermi level back. No growth is in equilibrium with so unstable a crystal. Its own atoms' chemical potentials are on average 0.06 eV higher than those that are used, and one element's may be many times that, which would shift the formation energies, but not the levels."]}, "run_times": {"this_property": ["Our DFT code, r²SCAN single point (16 atoms, 30 k-points): 11 s on 4 vCPUs (AMD EPYC).", "Our DFT code, HSE06 single point with band energies (16 atoms, 30 k-points, bands at 1 k-point): 40 s on 16 vCPUs (AMD EPYC).", "Our DFT code, r²SCAN single point with band energies (16 atoms, 64 k-points, bands at 4 k-points): 14 s on 4 vCPUs (AMD EPYC).", "Our DFT code, r²SCAN DFPT Γ-point phonons, permittivity and Born charges with their ground state (16 atoms, 30 k-points, further k-points of its own for the field's response): 34 s on 16 vCPUs (AMD EPYC).", "pydefect, finite-size charge corrections, 9 runs: 2 to 3 s each on 4 vCPUs (AMD EPYC), summing to 25 s.", "Our DFT code, r²SCAN single point, 4 runs (64 atoms, 1 k-point): from 26 s to 1.8 min (spin-polarised) on 4 vCPUs (Intel Xeon), summing to 4.2 min.", "Its runs, timed or not, include those on the perfect crystal, and any on an element, but not those behind its hull of competing phases."]}}